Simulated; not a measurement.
{"formula": "C5H5BF4KNO", "space_group": "Pbcm", "property": "lattice thermal conductivity", "of": {"temperature_K": 300}, "method": {"name": "the phonons' Boltzmann equation with three-phonon, four-phonon and isotope scattering, and wave-like tunnelling between branches, on forces from r²SCAN+rVV10", "program": "The DFT code, phono3py 4.13 and FourPhonon 1.3, with our own scripts for the force constants", "known_error": "In our tests near 300 K, some in PBEsol, crystals that were too anharmonic for this method or had imaginary modes came out at 0.3 to 4 times the measured value."}, "notes": ["An element's sites are numbered in the order in which the structure lists them.", "Wavevectors q are in the reciprocal axes of the conventional cell.", "The remaining notes are on the crystal's structure and ground state.", "The gap in r²SCAN+rVV10 is typically 20 to 30% too narrow, by our tests."], "caution": "Some of these results are doubtful; see the notes after them.", "values": {"conductivity_W_per_m_K": null}, "structure": {"cell": {"a": 8.5, "b": 13.686, "c": 6.859}, "sites": [["K", "4d", 0.027, 0.19, 0.25], ["B", "4d", 0.1729, 0.425, 0.25], ["C", "4d", 0.3165, 0.9701, 0.25], ["C", "4d", 0.3592, 0.4469, 0.25], ["C", "4d", 0.4231, 0.5408, 0.25], ["C", "4d", 0.4152, 0.0502, 0.25], ["C", "4d", 0.4662, 0.3697, 0.25], ["O", "4c", 0.7963, 0.25, 0], ["N", "4d", 0.3771, 0.8799, 0.25], ["H", "4d", 0.1893, 0.978, 0.25], ["H", "4d", 0.3487, 0.6053, 0.25], ["H", "4d", 0.4243, 0.2948, 0.25], ["H", "8e", 0.2717, 0.7096, 0.5818], ["F", "4d", 0.0836, 0.5112, 0.25], ["F", "4d", 0.3503, 0.1403, 0.25], ["F", "8e", 0.1297, 0.1323, 0.5851]], "relaxed_in": "r²SCAN+rVV10", "starting_structure": "a measured one from the Crystallography Open Database"}, "ground_state": {"method": "r²SCAN+rVV10", "program": "dft", "energy_above_hull_meV_per_atom": 268, "magnetic_order": "none"}, "notes_on_the_results": {"notes": ["The conductivity isn't settled, since at 300 K the calculated widths of its phonons are on average 36.5% of their frequencies, counting none as over 100%, and we trust this perturbation theory only up to 8%. Without four-phonon scattering, whose calculated rates are unsure once they are so high, the mean width would be 8.7%. The fitted force constants give no imaginary phonon.", "The solution itself came to 1.64 W/(m K), as a mean over directions. That and the figures below may be far off, and count as no values. In our tests, crystals that were too anharmonic mostly came out at 0.4 to 0.9 times their measured conductivities, but CuI at 4 times. The force constants were fitted to the forces in 36 randomly displaced supercells, with Born charges found by perturbation theory with r²SCAN.", "By direction, the solution came to 2.08 W/(m K) along a, 2.13 along b and 0.71 along c.", "The heat capacity is 1.86 MJ/(m³ K). In displacements as large as classical thermal motion's, the cubic forces are 14% of the harmonic ones. The strongest bonds set that figure, which says little of a loosely held atom. Over all the modes, most of which carry little heat, the phonons' widths are on average 36.5% of their frequencies, and would be 8.7% without four-phonon scattering. Four-phonon collisions make 54% of the scattering of those that carry the heat.", "Half of the heat is carried by phonons below 69 cm⁻¹, and nine tenths below 283, in a spectrum that reaches 3535 and whose widest gap runs from 1650 to 3150. Half is carried by free paths of over 0.32 nm, in modes that hold 2.6% of the heat capacity. Half is carried by phonons that are faster than 1.2 km/s, and half by those that live longer than 0.34 ps. These medians follow whichever modes still carry the heat, so more scattering can raise them. Those figures are of the mean over directions. In the worst one, half of the heat is carried by modes that hold 1.8% of the heat capacity, and the carriers' velocities have a median component that way of 1.1 km/s, and their lifetimes a median of 0.30 ps. In the best, those are 0.70%, 1.3 km/s and 0.37 ps.", "By frequency, in steps of 100 cm⁻¹ from zero, the shares of the heat are 69, 18, 4, 1, 2 and 3%, with 3% above 600. By branch, counted from the lowest at each wavevector, the first 6 carry 16, 10, 2, 4, 2 and 3%, and the other 210 together 64%.", "These are the 8 modes with the largest shares of the heat on this mesh of 45 wavevectors, each with its number of equivalent wavevectors, its frequency, speed and lifetime, and their joint share: branch 1 at q = (0, 1/3, 0), ×2, 14 cm⁻¹, 1.6 km/s, 3.6 ps, 8.6%; branch 2 at q = (0, 0, 1/5), ×2, 15 cm⁻¹, 1.6 km/s, 1.6 ps, 4.6%; branch 1 at q = (0, 0, 1/5), ×2, 10 cm⁻¹, 1.4 km/s, 2.0 ps, 4.4%; branch 2 at q = (0, 1/3, 0), ×2, 19 cm⁻¹, 2.3 km/s, 0.68 ps, 3.2%; branch 7 at q = (1/3, 1/3, 0), ×4, 42 cm⁻¹, 1.2 km/s, 1.3 ps, 2.6%; branch 6 at q = (0, 0, 1/5), ×2, 36 cm⁻¹, 2.7 km/s, 0.31 ps, 2.5%; branch 4 at q = (0, 1/3, 1/5), ×4, 34 cm⁻¹, 1.6 km/s, 0.46 ps, 2.2%; branch 13 at q = (1/3, 0, 0), ×2, 57 cm⁻¹, 1.8 km/s, 0.36 ps, 1.8%. The modes nearest Γ also stand for the longer waves that the mesh misses, so their shares, and those of the lowest frequencies, depend on the mesh. The four-phonon rates are sampled at random, so the lifetime and share of a mode that is scattered mostly that way can be far off.", "It would be 8% higher without four-phonon scattering, the same with one isotope of each element, and the same by relaxation times. Tunnelling between modes gives 98% of it, or 1.6 W/(m K), which is left out of the shares of the heat above. In grains of 100 nm, whose walls scatter every phonon, it is 1.64 W/(m K), or 100% as much. That includes 1.6 W/(m K) of tunnelling, which was calculated again with the walls' scattering added to the modes' widths. Of the heat in those grains, tunnelling aside, half is carried below 69 cm⁻¹ and nine tenths below 284, and the lowest three branches carry 26%. With tunnelling, the conductivity within such a grain is 2.08 W/(m K) along a, 2.13 along b and 0.71 along c. Tunnelling isn't calculated again for the mean values without four-phonon scattering and with one isotope of each element, but is held at 1.6 W/(m K).", "By the fitted force constants, the lowest optical mode at Γ is 24 cm⁻¹, with 41% of its kinetic energy on F (19% on F3 and 16% on F1), 24% on N and 24% on C (15% on C5); and the lowest mode of the waves that double the cell, at q = (1/2, 0, 0), is 10 cm⁻¹, moving the atoms mostly along c, with 61% of its kinetic energy on F (26% on F3 and 23% on F1) and 19% on K. Under 40 cm⁻¹ the fit can be off by tens of cm⁻¹, and can hide a weak instability. A mode can be low because its atoms are heavy, so these shares needn't show which atom is held most loosely.", "At 300 K its phonons are strongly damped. Heat then also shifts their frequencies, which is left out, and can change the value by a third or more. The widths and the four-phonon share may be too high, and the conductivity too low, since the crystal has stiff bonds, with phonons up to 3535 cm⁻¹, and where such bonds swing, as in a molecular ion, this method can overstate four-phonon scattering. Hydrogen's zero-point motion is large, and its effect on the force constants is left out. In our test, r²SCAN gave LiH 1.5 times its measured conductivity, and NaH 3 times a pressed pellet's.", "In its harmonic spectrum, by frozen waves, a mode at Γ or on the zone's boundary is too soft, beside the calculation's noise, to be sure of its frequency or that it's real."]}, "run_times": {"this_property": ["Drawing of randomly displaced supercells: 13 s on 4 vCPUs (AMD EPYC).", "r²SCAN+rVV10 single point, 40 runs: from 8 s (216 atoms, 2 k-points) to 86 s (360 atoms, 4 k-points) on 16 vCPUs, summing to 23 min.", "r²SCAN DFPT permittivity and Born charges with their ground state (72 atoms, 18 k-points, further k-points of its own for the field's response): 22 s on 16 vCPUs (AMD EPYC).", "phono3py and FourPhonon, phonon Boltzmann transport with three-phonon scattering and randomly sampled four-phonon processes, after a fit of force constants to given forces (72 atoms, 45 three-phonon q-points): 15 min on 16 vCPUs (AMD EPYC).", "Together these used 10 vCPU-hours."]}}